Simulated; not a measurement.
{"formula": "AgAsSe2", "space_group": "R-3", "property": "electric field gradients and quadrupole couplings", "method": {"name": "r²SCAN+rVV10", "program": "dft", "known_error": "In our tests on 74 crystals, 83 quadrupole couplings of various elements lay typically 10% from the measured ones, and within 25% four times in five, though small ones can be far off."}, "notes": ["The gradients are for atoms at rest. Vzz is the tensor's principal value of largest size. A coupling is the size of eQVzz/h, for the isotope's tabulated quadrupole moment Q (Stone, IAEA, INDC(NDS)-0833, 2021). A site's number counts its element's sites in the structure's order.", "The remaining notes are on the crystal's structure and ground state.", "r²SCAN+rVV10 puts Cu's and Ag's filled d levels too high, so such a compound's gap is typically 0.6 to 1.1 eV too narrow, and can close."], "caution": "Some of these results are doubtful; see the notes after them.", "values": {"sites": {"Ag": {"Vzz_1e21_V_per_m2": 4.67, "asymmetry": 0.98}, "As": {"Vzz_1e21_V_per_m2": -14.2, "asymmetry": 0.2, "Vzz_axis": "at 48° to its shortest bond (to Se)", "isotope": "75As", "quadrupole_coupling_size_MHz": 106, "highest_NQR_line_MHz": 53.6}, "Se1": {"Vzz_1e21_V_per_m2": 36.4, "asymmetry": 0.36}, "Se2": {"Vzz_1e21_V_per_m2": -34.6, "asymmetry": 0.32}}}, "structure": {"cell": {"a": 14.504, "c": 9.435}, "sites": [["Ag", "18f", -0.0002, 0.4159, 0.3249], ["As", "18f", 0.0458, 0.1638, 0.3093], ["Se", "18f", 0.0199, 0.4394, 0.829], ["Se", "18f", 0.0441, 0.1625, 0.8199]], "relaxed_in": "r²SCAN+rVV10", "starting_structure": "a calculated one from the Alexandria database"}, "ground_state": {"method": "r²SCAN+rVV10", "program": "dft", "energy_above_hull_meV_per_atom": 0, "magnetic_order": "none"}, "notes_on_the_results": {"notes": ["By Löwdin's projections, As's p orbital along the axis of Vzz holds 1.13 electrons, and the two across it 0.89 each on average. These counts move charge from anions to cations, so they compare only between sites with like neighbours, and to about 0.03 electron. In our tests such counts followed large changes of a gradient, but not always those of about 10%.", "Where the asymmetry is near 1, Vzz's sign and axis say little."]}, "run_times": {"this_property": ["r²SCAN+rVV10 single point with electric field gradients (24 atoms, 80 k-points): 24 s on 16 vCPUs (Intel Xeon).", "r²SCAN+rVV10 single point (24 atoms, 80 k-points): 33 s on 16 vCPUs (Intel Xeon).", "Together these used 15 vCPU-minutes."]}}